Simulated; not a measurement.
{"formula": "Dy2O3", "space_group": "Ia-3", "property": "point defect", "of": {"defect": "Y on Dy's site", "site": ["Dy", "8a", 0, 0, 0]}, "method": {"name": "r²SCAN supercell at one k-point, searched from several starting structures in PBEsol, corrected for its size, and set against HSE06's band edges, with the energies of the states that are stable or nearly so from a larger supercell of 160 atoms", "program": "VASP 6.6.1, with our DFT code for the band edges and the permittivity, and pydefect 0.10.1 for the correction", "known_error": "This sort of defect wasn't checked systematically, but donors' levels deeper than 0.1 eV were 0.4 eV from measured ones on average, and anion vacancies' 0.6 eV; formation energies were 0.5 eV off for Schottky and Frenkel pairs, nearly all in halides, and a like calculation of neutral oxygen vacancies was 0.8 eV off; those tests had no larger supercell."}, "notes": ["Aligned by the mean electrostatic potential, HSE06's valence-band top lies 0.71 eV below r²SCAN's, and its conduction-band bottom 0.25 eV above r²SCAN's, whose gap is 4.52 eV with the supercell's settings. The 4f electrons of Dy are held in the core, so any band edge, level or trapping that they would bring is left out. Unless it is said below, a deep level stays put while those edges move, so its depth changes by that edge's shift.", "An electron that might trap itself beside it wasn't sought. Only the nearest neighbours are listed, so longer bonds may be left out. An element's sites are numbered in the order in which the structure lists them. HSE06 often makes so wide a gap too narrow, by a few tenths of an eV or, in the widest, by over 2 eV, so levels may lie further from one edge or both than is given, and one just inside the true gap may be missed. The edges' error also passes into the formation energies of charged states, and of those with a shallow or localised carrier.", "The remaining notes are on the crystal's structure and ground state.", "Dy is calculated as trivalent, with its 4f electrons held in the core, so their moment and levels are left out. Its PAW file is pslibrary's, regenerated with an added f projector that was set by agreement with VASP.", "The gap in r²SCAN is usually too narrow, but the 4f levels that are left out, above all Pr's and Tb's, can really lie inside a wide gap, and make the real one narrower still."], "caution": "Some of these results are doubtful; see the notes after them.", "values": {"host_band_gap_eV": 5.48, "stable_charges": [0], "transition_levels": [], "formation_energy_with_fermi_level_at_valence_band_top_eV": {"0": -0.06, "-2": 11.19}, "formation_energy_with_fermi_level_in_mid_gap_eV": -0.06, "growth_for_these_energies": {"favours_the_defect": "most", "chemical_potentials_from_elements_at_0_K_eV": {"Y": 0.0, "Dy": -0.08}, "in_equilibrium_with": ["solid Dy₂₇Y₅O₄₈ (structure by analogy)"]}}, "structure": {"cell": {"a": 10.598}, "sites": [["Dy", "8a", 0, 0, 0], ["Dy", "24d", 0.2825, 0, 0.25], ["O", "48e", 0.0986, 0.141, 0.6295]], "relaxed_in": "r²SCAN", "starting_structure": "a calculated one from the Materials Project"}, "ground_state": {"method": "r²SCAN", "program": "our DFT code", "energy_above_hull_meV_per_atom": 0, "magnetic_order_without_4f_moments": "none"}, "notes_on_the_results": {"notes": ["Charges from +2 to −2 were calculated, in a supercell of 80 atoms whose images lie 10.6 Å apart. There, at one mean-value k-point, away from Γ, VASP relaxed 39 defect structures with PBEsol, and then, with r²SCAN, the best at each charge that the defect held. A relaxation stops, often at its first step in the second functional, once it is predicted to gain under 4 meV more in the first or 8 meV in the second, and that gain is counted. One that runs out of steps may have up to 50 meV left. The size correction (after Kumagai and Oba) uses a static permittivity of 12.8. Each of two sites of Dy had its own search through the charges. The numbers here are for the site Dy1, on which the defect costs least in r²SCAN, to within 0.1 eV, in mid-gap.", "With r²SCAN, VASP also relaxed the states that are stable or nearly so in a larger supercell, of 160 atoms whose images lie 15.0 Å apart, and corrected them likewise. That changed their energies by 0.00 eV at +1 with the hole trapped, 0.00 eV at 0 and +0.02 eV at −2. The results include those changes, while the structures, the relaxation that follows a capture and any other state's energy are the first cell's. Counting from the valence-band top, the first cell alone gave (+1/0) at 0.49 eV. Not all of that is settled.", "No negative state was found to be stable in the gap (though the crossing (0/−2) lies only 0.14 eV inside the conduction band).", "At a charge of 0, it has 6 O at 2.28 Å, where Dy had 6 O at 2.28 Å. At a charge of +1 the defect has the localised hole. 59% of its orbital is on one O, with 9% on another O nearby. The first O's 3 bonds to Dy, of 2.25 to 2.33 Å, lengthen by between 0.05 and 0.20 Å, and its bond to Y, of 2.28 Å, lengthens by 0.13 Å.", "At a charge of +2 it or the atoms near it can rearrange, but the best such structure that was found misses being stable by 0.58 eV where it comes nearest: it has 6 O at 2.15 to 2.29 Å, where Dy had 6 O at 2.28 Å, and lies 0.3 Å off the site, and one O atom has moved 0.8 Å off its site.", "The following capture's numbers are only for information, and aren't settled, since the energy of one of its two charges isn't. At a charge of +1 the defect can capture an electron from the conduction-band bottom, which frees 4.99 eV. The atoms then move, by 2.7 amu^½ Å in mass-weighted distance, and give 0.94 eV to phonons, so the emission peaks at 4.05 eV. Of that relaxation, 0.31 eV is the correction for the cell's size, mostly for the ions' polarisation beyond it. The motion and its forces are only those within the cell. By the forces that set off that motion, the phonons' mean energy is 46 meV, and so the Huang–Rhys factor is 21. That makes the band 0.49 eV wide at half its height in the cold, and 0.58 eV at 300 K. The two states' parabolas cross 4.4 eV up, which is the classical barrier to capture without light. Any error in HSE06's gap passes into these energies.", "The levels on the other site are only for information, and are from r²SCAN's energies in the first supercell, counted from HSE06's valence-band top. On Dy2 it costs 0.03 eV more in mid-gap, and has (+2/+1) unsettled at 0.13 eV; (+1/0) at 0.50 eV; (0/−1) at 5.43 eV.", "A hole traps itself beside it by 0.49 eV, and in the perfect crystal by 0.48 eV, so the defect hardly binds it, and the energy and levels at a charge of +1 aren't counted.", "These numbers aren't settled, and are only for information. With the Fermi level at the valence-band top, the formation energy came out at 0.02 eV at a charge of +2 and −0.56 eV at +1. A localised carrier's energy is from an orbital of the distorted cell without it, and moves with its band edge from r²SCAN to HSE06. Counted from the valence-band top, the runs put the level (+1/0) at 0.49 eV.", "O₂ is taken as no richer than at 1000 K and 1 bar, and all else is at 0 K. When neutral it costs about nothing, so it mixes freely with the host.", "The remaining notes are on the crystal's structure and ground state.", "Only estimates put some other structures of this formula higher, so one may still be lower. They rest partly on a stored DFT result in VASP's r²SCAN+rVV10, shifted by a fit to the scale of our DFT code's r²SCAN, and partly on a structure that a learned potential relaxed, and DFT didn't."]}, "run_times": {"this_property": ["Our DFT code, r²SCAN single point (40 atoms, 3×3×3 k-mesh): 10 s on 4 vCPUs (AMD EPYC).", "Our DFT code, HSE06 single point with band energies (40 atoms, 2×2×2 k-mesh, bands at 2 k-points): 2.6 min on 16 vCPUs (AMD EPYC).", "Our DFT code, r²SCAN single point with band energies (40 atoms, 32 k-points, bands at 4 k-points): 18 s on 4 vCPUs (AMD EPYC).", "Our DFT code, r²SCAN DFPT Γ-point phonons, permittivity and Born charges with their ground state (40 atoms, 3×3×3 k-mesh): 9.3 min on 16 vCPUs (AMD EPYC).", "pydefect, finite-size charge corrections, 53 runs: 2 to 7 s each on 4 vCPUs, summing to 2.3 min.", "Its runs, timed or not, include those on the perfect crystal, and any on an element, but not those behind its hull of competing phases."]}}